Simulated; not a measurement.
{"molecule": "WO2(OtBu)2", "what": "The cross section and rate for the ionisation of bis(tert-butoxo)dioxotungsten by electrons, with its polarisability, in the gas", "formula": "C8H18O4W", "ligands": {"OtBu": "tert-butoxo"}, "about": "Each species is calculated as one molecule in vacuum, in its lowest form found. Molecules are chosen to fill series, and some have never been made.", "series": ["The ions of WO2X2, in the gas"], "method": {"structure": "The lowest form found of the neutral, a singlet, from starts that the learned potential OrbMol-v2 proposed. It was relaxed in ωB97X-D3(BJ), in PySCF.", "cross_section": "The binary-encounter-Bethe (BEB) model of Kim and Rudd (Phys. Rev. A 50, 3954), a formula with no fitted constant, on the binding and kinetic energies of Hartree–Fock orbitals from PySCF 2.15.1. Those are in def2-TZVP. The level with the largest share (76%) of the orbital that ωB97X-D3(BJ)'s ion lacks is moved to ωB97M-V's vertical ionisation energy, as is any that lies above that, and the others keep Hartree–Fock's energies, which are often too deep. The rates depend strongly on those levels, so they're rougher than the peak. It's the total over all the ions that a collision gives, but leaves out excitation followed by autoionisation. Orbitals of like energies are listed together. Atoms beyond Ne have that basis uncontracted, and SBKJC core potentials, after Huo and Kim (Chem. Phys. Lett. 319, 576). Ionisation from those cores is left out.", "on_G₀W₀'s_levels": "The same sum, on ωB97X-D3(BJ)'s orbitals in that basis, with their binding energies from PySCF's G₀W₀ (density-fitted, by analytic continuation), and with no level moved. Each estimates a band of the photoelectron spectrum, without spin–orbit coupling, though beyond about 20 eV a real band often breaks up into satellites. Levels that DFT puts deeper than 40 eV only keep DFT's energies, and are marked so. A level's make-up is Löwdin's, in the free atoms' orbitals.", "dipole_and_polarisability": "ωB97M-V without its VV10 term, in PySCF, with all electrons in x2c-TZVPPall and diffuse functions. The polarisability is the electronic part alone, from the dipole in small static fields."}, "checks_against_measurements": ["On 1 measured peak cross section of a transition metal's compound, BEB on Hartree–Fock's levels is off by 0.30 Å² (2.0%), but that is too few to judge. BEB on G₀W₀'s levels is off by 9.7%.", "The rates, and the cross sections away from the peak, aren't checked.", "On 23 measured first photoelectron bands of transition metals' compounds (mostly closed shells), G₀W₀ is off by a mean of 0.25 eV (2.6%) and at most 0.7 eV, which passes the limit of 5% that was set beforehand. Their deeper levels aren't checked.", "On 16 measured polarisabilities (of hydrides, halides, three metallocenes and OsO4), ωB97M-V is off by a mean of 0.31 Å³ (3.6%), which passes the limit of 6% that was set beforehand, as do its trends. It had no case like this one, so this counts as unchecked."], "doubts": ["Some of these results are doubtful; see the notes after them."], "vertical_ionisation_energy_eV": {"ωB97M-V": 10.34, "PBE0-D3(BJ)": 9.94, "r²SCAN-D4": 9.53, "B2GP-PLYP-D3(BJ)": 10.54}, "Hartree–Fock_orbitals_[binding_eV,kinetic_eV,electrons]": [[12.2, 54.0, 2], [12.3, 58.6, 2, "moved to the ionisation energy"], [12.6, 51.8, 6], [13.3, 43.6, 2], [13.9, 45.5, 4], [14.1, 37.1, 2], [14.4, 29.1, 4], [14.5, 42.4, 4], [14.6, 38.0, 2], [15.0, 36.2, 4], [15.4, 49.8, 2], [15.6, 31.8, 2], [15.6, 39.2, 2], [16.0, 34.7, 4], [16.2, 43.9, 2], [17.3, 32.2, 2], [17.7, 36.4, 6], [18.2, 37.5, 4], [21.4, 44.4, 4], [26.0, 35.0, 8], [29.4, 41.8, 4], [33.5, 81.0, 4], [36.9, 69.8, 4], [57.4, 49.6, 6], [97.5, 36.8, 2], [306.2, 435.9, 16], [559.8, 794.5, 8]], "BEB_cross_section_Å²": {"12 eV": 0.138, "15 eV": 1.35, "20 eV": 6.88, "30 eV": 16.3, "50 eV": 25.2, "70 eV": 27.9, "100 eV": 28.1, "200 eV": 23.3, "500 eV": 14.1, "1000 eV": 8.69}, "its_peak": {"eV": 86, "Å²": 28.3}, "BEB_rate_coefficient_for_Maxwellian_electrons_m³_per_s": {"kT = 2 eV": {"value": 2.3e-16, "with_the_methods'_highest_and_lowest_ionisation_energies": [2.2e-16, 2.7e-16]}, "kT = 3 eV": {"value": 2.7e-15, "with_the_methods'_highest_and_lowest_ionisation_energies": [2.6e-15, 2.9e-15]}, "kT = 5 eV": {"value": 2.4e-14, "with_the_methods'_highest_and_lowest_ionisation_energies": [2.4e-14, 2.5e-14]}, "kT = 10 eV": {"value": 1.6e-13, "with_the_methods'_highest_and_lowest_ionisation_energies": [1.6e-13, 1.6e-13]}}, "on_G₀W₀'s_levels": {"G₀W₀_levels_[binding_eV,kinetic_eV,electrons,make-up]": [[10.6, 61.6, 4, "82% O 2p"], [11.0, 58.5, 4, "68% O 2p, 22% C 2p"], [11.2, 55.8, 2, "63% O 2p, 26% C 2p"], [12.1, 46.0, 2, "41% O 2p, 37% C 2p"], [12.4, 44.2, 2, "47% C 2p, 27% O 2p"], [12.7, 42.4, 2, "45% C 2p, 29% O 2p"], [12.9, 46.1, 2, "40% O 2p, 35% C 2p"], [13.0, 36.8, 2, "53% C 2p, 29% H 1s"], [13.3, 40.7, 4, "35% C 2p, 28% O 2p"], [13.4, 34.8, 2, "47% C 2p, 33% H 1s"], [13.5, 44.0, 2, "33% C 2p, 29% O 2p"], [13.6, 29.9, 2, "56% C 2p, 40% H 1s"], [13.8, 44.3, 2, "32% C 2p, 29% O 2p"], [13.9, 38.5, 2, "40% C 2p, 25% H 1s"], [13.9, 42.5, 2, "39% O 2p, 26% C 2p"], [14.4, 30.2, 2, "55% C 2p, 31% H 1s"], [14.6, 35.2, 6, "42% C 2p, 23% O 2p"], [15.9, 32.8, 6, "54% C 2p"], [16.0, 34.1, 2, "52% C 2p, 20% O 2p"], [16.6, 36.2, 4, "51% C 2p"], [19.0, 46.3, 4, "28% O 2p, 21% C 2s"], [22.9, 35.7, 8, "47% C 2s, 31% H 1s"], [25.3, 44.0, 4, "52% C 2s"], [27.6, 82.4, 4, "81% O 2s"], [30.9, 69.1, 4, "62% O 2s"], [51.2, 49.6, 6, "95% W 5p", "DFT's"], [86.7, 37.2, 2, "96% W 5s", "DFT's"], [280.2, 435.5, 16, "99% C 1s", "DFT's"], [523.2, 793.8, 8, "100% O 1s", "DFT's"]], "BEB_cross_section_Å²": {"12 eV": 0.413, "15 eV": 3.05, "20 eV": 10.2, "30 eV": 21.1, "50 eV": 30.6, "70 eV": 33.1, "100 eV": 32.9, "200 eV": 26.8, "500 eV": 16.1, "1000 eV": 9.85}, "its_peak": {"eV": 80, "Å²": 33.4}, "BEB_rate_coefficient_for_Maxwellian_electrons_m³_per_s": {"kT = 2 eV": 4.4e-16, "kT = 3 eV": 4.5e-15, "kT = 5 eV": 3.5e-14, "kT = 10 eV": 2.1e-13}, "agreement": "Its first level, at 10.58 eV, is 2% above ωB97M-V's vertical ionisation energy without its spin–orbit shift. Its peak is 18% above that on Hartree–Fock's levels, and its rate at kT = 3 eV is 68% above theirs."}, "in_ωB97M-V": {"dipole_moment_D": 4.7, "mean_polarisability_Å³": 22.4}, "atoms_in_ωB97X-D3(BJ)_Å": "W 0.000 0.000 0.000; O 1.646 -0.309 0.340; O -0.190 1.599 -0.572; C 1.093 -2.459 -2.407; C -0.235 -2.521 -1.658; C -1.356 -3.062 -2.540; C -0.110 -3.320 -0.361; O -0.619 -1.161 -1.322; H 1.875 -2.018 -1.770; H 1.414 -3.470 -2.702; H 0.990 -1.846 -3.315; H -1.134 -4.095 -2.851; H -1.467 -2.439 -3.440; H -2.311 -3.058 -1.993; H -1.055 -3.289 0.203; H 0.130 -4.372 -0.576; H 0.697 -2.915 0.272; C -1.865 1.769 2.538; C -2.198 0.361 2.051; C -2.687 -0.529 3.189; C -3.199 0.391 0.896; O -0.969 -0.246 1.575; H -1.466 2.378 1.713; H -2.768 2.262 2.930; H -1.113 1.725 3.341; H -2.881 -1.548 2.823; H -3.619 -0.126 3.617; H -1.929 -0.581 3.984; H -3.368 -0.625 0.507; H -2.831 1.030 0.076; H -4.165 0.799 1.231", "notes_on_the_results": {"doubts": ["In the reference determinant of B2GP-PLYP-D3(BJ), WO2(OtBu)2⁺ at the neutral's structure is a mixture of spins (⟨S²⟩ is 0.90, against 0.75 for a pure doublet), which makes B2GP-PLYP-D3(BJ) less sure.", "In PBE0-D3(BJ), WO2(OtBu)2⁺ at the neutral's structure slid away from the electronic state that it started in."]}, "run_times": ["ωB97X-D3(BJ) relaxations of a neutral species, with its vibrations, and its single points in four functionals and with spin–orbit coupling, and its ions at that structure, its Hartree–Fock orbitals and its dipole in small fields, in PySCF (31 atoms): 3,445 s on 16 vCPUs (AMD EPYC).", "ωB97X-D3(BJ) single points of a neutral and its cation, with the neutral's Hartree–Fock orbitals and G0W0 levels, in PySCF (31 atoms): 374 s on 32 vCPUs (Intel Xeon)."]}